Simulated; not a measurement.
{"formula": "GaAlO3", "space_group": "Pna2_1", "property": "point defect", "of": {"defect": "Mg on Ga's site", "site": ["Ga", "4a", 0.1848, 0.8421, 0.1862]}, "method": {"name": "DD-RSH-CAM supercell at one k-point, with the atoms held where r²SCAN left them after a search in PBEsol, and corrected for its size", "program": "VASP 6.6.1, with our DFT code for the band gap and the permittivities, and pydefect 0.10.1 for the correction", "known_error": "Four deep acceptors' levels were 0.4 to 1.2 eV deeper than measured."}, "notes": ["Charges from +1 to −1 were calculated, in a supercell of 80 atoms whose images lie 9.8 Å apart. There, at one mean-value k-point, away from Γ, VASP relaxed eleven defect structures with PBEsol, and then, with r²SCAN, the best at each charge that the defect held. A relaxation stops, often at its first step in the second functional, once it is predicted to gain under 4 meV more in the first or 8 meV in the second, and that gain is counted. One that runs out of steps may have up to 50 meV left. The size correction (after Kumagai and Oba) uses a static permittivity of 13.6 to 15.5 by axis. Of two sites it is on the one that is lowest at a charge of −1, by 0.18 eV in PBEsol. Its other charges were started only there, and on another site its levels may differ.", "VASP then ran DD-RSH-CAM on four of the defect's structures and on the perfect cell, with the atoms held. Those are the states that were stable in r²SCAN or might become so, and the hybrid hasn't tested any other charge. The valence-band top is the perfect cell's highest level, moved by r²SCAN's step from its k-point to the true top, and the gap of 7.0 eV is DD-RSH-CAM's by our DFT code. DD-RSH-CAM's share of exact exchange falls from 100% at short range to 29% at long range, which is the inverse of the crystal's electronic permittivity, and is half way between at 0.3 Å.", "This Mg has no valence electron left to give once the defect's charge is −1, so at +1 the further holes are on the host's atoms. Only the nearest neighbours are listed, so longer bonds may be left out.", "The remaining notes are on the crystal's structure and ground state.", "The gap in r²SCAN is typically 20 to 30% too narrow, by our tests."], "caution": "Some of these results are doubtful; see the notes after them.", "values": {"host_band_gap_eV": 7.0, "stable_charges": [1, 0, -1], "further_charges_may_be_stable": true, "transition_levels": [{"charges": "+1/0", "above_valence_band_eV": 1.1, "below_conduction_band_eV": 5.91}, {"charges": "0/-1", "above_valence_band_eV": 2.47, "below_conduction_band_eV": 4.53}]}, "structure": {"cell": {"a": 4.94, "b": 8.513, "c": 9.063}, "sites": [["Ga", "4a", 0.1811, 0.1495, 0], ["Ga", "4a", 0.1848, 0.8421, 0.1862], ["Al", "4a", 0.1787, 0.4659, 0.2016], ["Al", "4a", 0.1888, 0.1576, 0.4093], ["O", "4a", 0.0175, 0.6793, 0.0592], ["O", "4a", 0.0301, 0.3359, 0.0597], ["O", "4a", 0.0372, 0.0126, 0.5605], ["O", "4a", 0.1491, 0.8308, 0.8223], ["O", "4a", 0.1511, 0.5073, 0.7909], ["O", "4a", 0.1685, 0.155, 0.7954]], "relaxed_in": "r²SCAN", "starting_structure": "a calculated one from the Materials Project"}, "ground_state": {"method": "r²SCAN", "program": "our DFT code", "energy_above_hull_meV_per_atom": 30, "magnetic_order": "none"}, "notes_on_the_results": {"notes": ["As the Fermi level rises through the gap, the defect's charge goes from +1 to 0, then −1. (+1/0) lies 1.10 eV above the valence-band top and 5.91 eV below the conduction-band bottom. (0/−1) lies 2.47 eV above the valence-band top and 4.53 eV below the conduction-band bottom.", "Counting from the valence-band top, the study from r²SCAN's energies, in HSE06's gap of 5.3 eV, has (0/−1) at 1.77 eV. That puts (0/−1) 3.51 eV below HSE06's conduction-band bottom. That study's energy at a charge of 0 isn't plain r²SCAN's, whose self-interaction tends to spread a carrier. The trapped hole's energy is taken from its orbital, as calculated in the same structure without that carrier.", "At a charge of −1, it has 6 O at 1.94 to 2.07 Å, where Ga had 6 O at 1.88 to 2.01 Å. At a charge of 0, with one unpaired electron and 84% of the atoms' spin on one O, it has 6 O at 2.01 to 2.06 Å, where Ga had 6 O at 1.88 to 2.01 Å. At a charge of +1, it has 6 O at 1.94 to 2.06 Å, where Ga had 6 O at 1.88 to 2.01 Å, and one O atom has moved 1.1 Å off its site, and two O have formed a bond of 1.54 Å.", "At a charge of +1, DD-RSH-CAM leaves a force of 1.3 eV/Å, net of any in the perfect cell, on an atom, so that state might gain up to some tenths of an eV by relaxing. With self-interaction taken out, the study in r²SCAN traps a hole 1.77 eV from the valence-band top, at a charge of 0. Methods can differ by half an eV or more on such a carrier, even on one structure.", "No starting structure put a second hole into the first one's distortion, so a state with two may lie lower than any here, which would deepen its level or add one.", "In the study in r²SCAN, the last hole at a charge of +1 is bound hardly more deeply, if at all, than one that traps itself in the perfect crystal, which gains 1.29 eV with its self-interaction avoided. So it may belong or pass to the host, and that charge may not be stable. In our tests on nine oxides of Zn, Cd or main-group metals, DD-RSH-CAM's gap was always wider than the measured one, by 0.7 eV on average. So this gap may be too wide, and levels may lie nearer one edge or both than is given.", "Another form of this crystal is 3 meV per atom lower, so this one may be unstable to a distortion that this supercell can't hold."]}, "run_times": {"this_property": ["Our DFT code, r²SCAN DFPT permittivity and Born charges with their ground state (40 atoms, 24 k-points, further k-points of its own for the field's response): 35 s on 16 vCPUs (AMD EPYC).", "Our DFT code, RPA@r²SCAN dielectric matrix at one q-point with its ground state (40 atoms, 2 k-points, 1,590 empty bands, 150 eV screening cutoff): 63 s on 16 vCPUs (AMD EPYC).", "Our DFT code, DD-RSH-CAM single point (40 atoms, 16 k-points): 3.3 min on 16 vCPUs (AMD EPYC).", "Our DFT code, DD-RSH-CAM's screened stand-in single point with band energies (40 atoms, 16 k-points, bands at 1 k-point): 2.8 min on 16 vCPUs (AMD EPYC).", "Our DFT code, r²SCAN single point (40 atoms, 24 k-points): 20 s on 4 vCPUs (AMD EPYC).", "Our DFT code, HSE06 single point with band energies (40 atoms, 16 k-points, bands at 1 k-point): 2.2 min on 16 vCPUs (AMD EPYC).", "Our DFT code, r²SCAN single point with band energies (40 atoms, 54 k-points, bands at 4 k-points): 14 s on 16 vCPUs (AMD EPYC).", "Our DFT code, r²SCAN DFPT Γ-point phonons, permittivity and Born charges with their ground state (40 atoms, 24 k-points, further k-points of its own for the field's response): 2.5 min on 16 vCPUs (AMD EPYC).", "pydefect, finite-size charge corrections, 20 runs: 2 to 3 s each on 4 vCPUs (AMD EPYC), summing to 53 s.", "Its runs, timed or not, include those on the perfect crystal, and the semilocal search for the defect's structures."]}}